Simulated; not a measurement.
{"film": "amorphous In–Ga–Zn oxide (In:Ga:Zn = 5:1:6)", "defect": "an oxygen vacancy", "method": "Plane-wave PAW DFT in VASP 6.6.1, with the potentials In_d, Ga_d_GW, Zn, O and H, at 450 eV, in a periodic amorphous cell of about 72 metal atoms, made self-consistent at the one k-point (¼, ¼, ¼). Each run begins with a rough one in PBEsol, which in a charged cell gives a BRMIX warning, as it starts from neutral atoms. Every run is a single point at a structure that r²SCAN relaxed in our DFT code, in a cell that a learned potential had quenched. A defect's structure is a minimum from a search about one site. It needn't be the lowest there, nor its charge the stable one. The cell has one defect for about 100 O, and a uniform background cancels any charge. Its O are matched to the perfect film's by the least movement, which also names any vacant site, and a distance from the defect is from the nearest of that site and its H. r²SCAN and LAK are meta-GGAs, and HSE06 is a screened hybrid. A hyperfine coupling, as ESR or ENDOR sees it, is between the cell's one unpaired electron and a nucleus, with the atoms at rest, scalar relativity and no spin–orbit coupling. It has an isotropic (Fermi contact) part and a dipolar one, and its principal values include both. The core's polarisation is included for O, and left out for the metals. The nuclear g-factors are 5.586 for ¹H, −0.758 for ¹⁷O, 1.231 for ¹¹⁵In, 1.344 for ⁶⁹Ga and 0.350 for ⁶⁷Zn, from PySCF's table. An atom's spin is that within its own sphere, so the atoms' spins add up to less than one, and H's small sphere holds only about 37% of a neutral H atom's. The spread is the share of the atoms over which the spin lies, by the participation ratio of their spins' sizes. The pattern's standard deviation is that in field of all the ESR lines together, resolved splittings included, from the couplings of all the cell's In, Ga and H, taken as those isotopes, over all directions, at a g of 2 and in a much greater field. It isn't one line's width, and where one nucleus gives most of it, ESR may see separate lines. In, Ga and Zn count as bonded to O within 2.65, 2.35 and 2.5 Å, and to H within 2.45, 2.2 and 2.25, and H to O within 1.3.", "film's_making": "The film is modelled by 7 cubic, periodic and stoichiometric cells of 162 atoms, with no surface and no hydrogen of their own. A learned potential cooled each from a melt, at 10 K/ps from 1,900 to 700 K, at no pressure. 1 more of this film's cells was dropped for beginning to crystallise. r²SCAN relaxed the cells to zero pressure, though a cube keeps a shear stress of about 1 GPa, and aged them: it put a vacancy (neutral, and +2) or a proton at each O, or a hydride beside each metal atom, relaxed, undid that and relaxed again, and kept any form that was over 0.04 eV lower with no O–O or metal–metal bond. A wider search can still find lower ones. A sputtered or ALD film isn't made so, and its structure may differ.", "known_errors": "Such a form is almost never the stable one, and many sites have none. Of about 2,100, 99% lay over the mean of the two neighbouring charges in HSE06, and a neutral H atom by 1.7 to 3.2 eV. In eight small radicals in r²SCAN, each element's largest principal values were on average within 3% of those of PySCF with all electrons. In another, whose spin lies in a p orbital of O, r²SCAN's isotropic part there was 50% too large, and HSE06's 4%. At a Zn with spin in its d shell, the core's term that is left out can exceed the isotropic coupling. In six defects' cells in r²SCAN, four k-points moved the largest isotropic coupling by at most 3%, though in three the gap closed, so a larger cell, which wasn't tried, might not hold the electron so. LAK's and HSE06's values are at r²SCAN's structure, and would differ at their own. No second code has repeated a film.", "lab_check": "Against the largest principal values at ten nuclei, of interstitial Zn in ZnSe, H in CaF₂, muonium in MgO and the radicals ZnH, GaO and InO, HSE06's median miss was 5%, with eight within 30%, which passes our bars of 15% and three quarters. r²SCAN's was 5%, and LAK's 6%. But the only Ga and In among them, in GaO and InO, were 46 and 68% too small in HSE06, 30 and 44% in r²SCAN, and 10 and 12% in LAK. We found no measured coupling of a vacancy, or in a film.", "series": "Hyperfine couplings: oxygen vacancies in amorphous In–Ga–Zn oxide (In:Ga:Zn = 5:1:6)", "cell": {"name": "cell 2, site 112", "atoms_with_no_defect": "In30 Ga6 Zn36 O90", "side_Å": 12.76, "film's_density_g/cm³": 6.14}, "charge": "+1", "metals_about_the_vacant_site_in_the_perfect_film": "InZn3", "atoms_within_4_Å_of_the_defect_or_described_below,_by_their_numbers_in_this_cell,_xyz_in_Å": "the vacant site: 0.00 0.00 0.00; In 22: -0.75 -1.28 -0.66; Zn 58: 1.54 0.09 -1.24; O 87: 0.61 1.78 -1.16; Zn 63: 1.15 -0.16 1.90; Zn 64: -1.24 1.34 -1.82; O 160: -0.53 -0.81 2.60; O 72: -1.38 -0.54 -2.54; O 81: -2.63 -1.34 0.15; Zn 55: 1.02 2.83 0.50; O 75: 1.55 1.72 2.07; O 131: 0.49 -2.90 -1.02; O 76: 2.07 -1.77 1.79; O 119: -2.96 1.48 -0.77; O 150: 3.23 -0.64 -0.86; O 122: -0.73 3.23 1.14; O 105: 1.62 -0.51 -3.09; In 1: -2.73 -0.46 2.30; O 141: -2.13 1.56 2.69; Zn 36: -0.30 2.30 3.01; In 24: -2.71 2.60 0.94; Zn 71: -0.75 -2.77 2.61; In 17: -3.25 -1.33 -3.26; Zn 69: 2.00 2.98 -1.95", "electrons": "one more than O²⁻, OH⁻, H⁻ and H₂ need", "spin's_spread": {"r²SCAN": 0.061, "LAK": 0.055, "HSE06": 0.048}, "atom_with_the_most_spin_in_its_sphere": {"r²SCAN": "In 22", "LAK": "In 22", "HSE06": "In 22"}, "nuclei,_which_are_any_H_and_the_atoms_with_the_most_spin_or_contact_density": [{"nucleus": "¹¹⁵In of atom 22", "neighbours": "O at 2.05, 2.07 and 2.12 Å; nearest metal Zn at 2.73 Å", "from_the_defect_Å": 1.63, "in_the_perfect_film": "O at 2.03, 2.03, 2.04 and 2.10 Å; nearest metal Zn at 2.97 Å", "moved_from_there_Å": 0.41, "spin_in_s,_p_and_d": {"r²SCAN": "0.083 0.081 0.008", "LAK": "0.092 0.094 0.004", "HSE06": "0.102 0.085 0.010"}, "isotropic_coupling_MHz": {"r²SCAN": 2615, "LAK": 2815, "HSE06": 2854}, "principal_values_MHz": {"r²SCAN": [2524, 2529, 2792], "LAK": [2713, 2719, 3012], "HSE06": [2752, 2757, 3053]}}, {"nucleus": "¹⁷O of atom 131", "neighbours_(and_how_many_O_each_metal_has)": "In at 2.07 Å (3 O), Zn at 2.08 Å (4 O), Zn at 2.12 Å (4 O), In at 2.22 Å (6 O)", "from_the_defect_Å": 3.11, "in_the_perfect_film": "In at 2.04 Å (4 O), Zn at 2.07 Å (4 O), Zn at 2.11 Å (4 O), In at 2.20 Å (6 O)", "moved_from_there_Å": 0.07, "spin_in_s,_p_and_d": {"r²SCAN": "0.005 0.084 0.000", "LAK": "0.006 0.085 0.000", "HSE06": "0.006 0.085 0.000"}, "isotropic_coupling_MHz": {"r²SCAN": -46.4, "LAK": -50.3, "HSE06": -48.9}, "principal_values_MHz": {"r²SCAN": [-30.0, -30.3, -78.9], "LAK": [-34.7, -35.3, -81.0], "HSE06": [-32.0, -32.1, -82.6]}}, {"nucleus": "⁶⁷Zn of atom 58", "neighbours": "O at 1.88, 1.93 and 1.95 Å; nearest metal In at 2.73 Å", "from_the_defect_Å": 1.98, "in_the_perfect_film": "O at 1.92, 1.93, 1.97 and 2.03 Å; nearest metal Zn at 2.86 Å", "moved_from_there_Å": 0.13, "spin_in_s,_p_and_d": {"r²SCAN": "0.012 0.028 0.022", "LAK": "0.012 0.030 0.021", "HSE06": "0.014 0.030 0.019"}, "isotropic_coupling_MHz": {"r²SCAN": 51.7, "LAK": 48.9, "HSE06": 58.6}, "principal_values_MHz": {"r²SCAN": [41.5, 48.6, 65.2], "LAK": [37.9, 44.9, 63.9], "HSE06": [48.5, 54.6, 72.7]}}, {"nucleus": "¹⁷O of atom 87", "neighbours_(and_how_many_O_each_metal_has)": "Zn at 1.93 Å (3 O), Zn at 2.00 Å (4 O), Zn at 2.01 Å (4 O), Zn at 2.01 Å (4 O)", "from_the_defect_Å": 2.21, "in_the_perfect_film": "Zn at 1.90 Å (4 O), Zn at 1.96 Å (4 O), Zn at 1.98 Å (5 O), Zn at 2.03 Å (4 O)", "moved_from_there_Å": 0.37, "spin_in_s,_p_and_d": {"r²SCAN": "0.007 0.054 0.000", "LAK": "0.007 0.057 0.000", "HSE06": "0.007 0.052 0.000"}, "isotropic_coupling_MHz": {"r²SCAN": -59.4, "LAK": -62.2, "HSE06": -61.0}, "principal_values_MHz": {"r²SCAN": [-48.8, -49.0, -80.4], "LAK": [-52.0, -52.1, -82.6], "HSE06": [-50.4, -50.7, -82.0]}}, {"nucleus": "⁶⁷Zn of atom 69", "neighbours": "O at 1.97, 1.99, 2.00 and 2.01 Å; nearest metal Zn at 2.64 Å", "from_the_defect_Å": 4.08, "in_the_perfect_film": "O at 1.90, 1.99, 1.99 and 1.99 Å; nearest metal Zn at 2.60 Å", "moved_from_there_Å": 0.19, "spin_in_s,_p_and_d": {"r²SCAN": "0.002 0.002 0.002", "LAK": "0.002 0.002 0.002", "HSE06": "0.002 0.002 0.002"}, "isotropic_coupling_MHz": {"r²SCAN": 10.5, "LAK": 9.9, "HSE06": 9.2}, "principal_values_MHz": {"r²SCAN": [9.6, 10.1, 12.0], "LAK": [8.9, 9.3, 11.3], "HSE06": [8.4, 8.7, 10.4]}}, {"nucleus": "¹¹⁵In of atom 17", "neighbours": "O at 2.10, 2.13, 2.15, 2.17 and 2.20 Å; nearest metal In at 3.09 Å", "from_the_defect_Å": 4.79, "in_the_perfect_film": "O at 2.08, 2.13, 2.15, 2.16 and 2.18 Å; nearest metal Zn at 3.05 Å", "moved_from_there_Å": 0.09, "spin_in_s,_p_and_d": {"r²SCAN": "0.002 0.001 0.001", "LAK": "0.001 0.001 0.001", "HSE06": "0.002 0.001 0.001"}, "isotropic_coupling_MHz": {"r²SCAN": 51.4, "LAK": 42.3, "HSE06": 45.4}, "principal_values_MHz": {"r²SCAN": [49.0, 49.6, 55.5], "LAK": [39.9, 40.6, 46.5], "HSE06": [42.8, 43.4, 50.1]}}], "ESR_pattern's_standard_deviation_mT": {"whole": {"r²SCAN": 268.7, "LAK": 289.2, "HSE06": 293.3}, "without_the_nucleus_that_adds_most": {"r²SCAN": 8.3, "LAK": 6.1, "HSE06": 6.4}}, "run_times": ["r²SCAN single point with spin, and hyperfine couplings, in VASP (161 atoms): 2,465 s on 16 vCPUs (AMD EPYC).", "LAK single point with spin, and hyperfine couplings, in VASP (161 atoms): 1,563 s on 16 vCPUs (Intel Xeon).", "HSE06 single point with spin, and hyperfine couplings, in VASP (161 atoms): 2,967 s on 32 vCPUs (AMD EPYC)."]}